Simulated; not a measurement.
{"formula": "Mg3ZnSe4", "space_group": "P-43m", "property": "point defect", "of": {"defect": "Zn on Se's site"}, "method": {"name": "HSE06 supercell at one k-point, with the atoms held where r²SCAN+rVV10 left them after a search in PBEsol, and corrected for its size", "program": "VASP 6.6.1, with our DFT code for the band gap and the permittivities, and pydefect 0.10.1 for the correction", "known_error": "This sort of defect wasn't checked systematically, but donors' levels deeper than 0.1 eV were 0.3 eV from measured ones on average, and anion vacancies' 0.5 eV."}, "notes": ["Charges from +4 to −4 were calculated, in a supercell of 48 atoms whose images lie 10.1 Å apart. There, at one mean-value k-point, away from Γ, VASP relaxed 33 defect structures with PBEsol, and then, with r²SCAN+rVV10, the best at each charge that the defect held. A relaxation stops, often at its first step in the second functional, once it is predicted to gain under 4 meV more in the first or 8 meV in the second, and that gain is counted. One that runs out of steps may have up to 50 meV left. The size correction (after Kumagai and Oba) uses a static permittivity of 7.3.", "VASP then ran HSE06 on six of the defect's structures and on the perfect cell, with the atoms held. Those are the states that were stable in r²SCAN or might become so, and the hybrid hasn't tested any other charge. The valence-band top is the perfect cell's highest level, moved by r²SCAN's step from its k-point to the true top, and the gap of 3.2 eV is HSE06's by our DFT code.", "The remaining notes are on the crystal's structure and ground state.", "The gap in r²SCAN+rVV10 is typically 20 to 30% too narrow, by our tests."], "caution": "Some of these results are doubtful; see the notes after them.", "structure": {"cell": {"a": 5.857}, "sites": [["Mg", "3c", 0, 0.5, 0.5], ["Zn", "1a", 0, 0, 0], ["Se", "4e", 0.2434, 0.2434, 0.2434]], "relaxed_in": "r²SCAN+rVV10", "starting_structure": "a calculated one from the Alexandria database"}, "values": {"host_band_gap_eV": 3.25, "stable_charges": [4, 2, 1, 0, -1], "transition_levels": [{"charges": "+4/+2", "above_valence_band_eV": 0.44, "below_conduction_band_eV": 2.81}, {"charges": "+2/+1", "above_valence_band_eV": 2.02, "below_conduction_band_eV": 1.23}, {"charges": "+1/0", "above_valence_band_eV": 2.16, "below_conduction_band_eV": 1.09}, {"charges": "0/-1", "above_valence_band_eV": 3.25, "below_conduction_band_eV": 0.0}]}, "ground_state": {"method": "r²SCAN+rVV10", "program": "our DFT code", "energy_above_hull_meV_per_atom": 31, "magnetic_order": "none"}, "notes_on_the_results": {"notes": ["As the Fermi level rises through the gap, the defect's charge goes from +4 to +2, then +1, then 0, then −1. (+4/+2) lies 0.44 eV above the valence-band top and 2.81 eV below the conduction-band bottom. It takes more than one electron at once (negative U), and there the charge +3 lies 0.13 eV higher. (+2/+1) lies 2.02 eV above the valence-band top and 1.23 eV below the conduction-band bottom. (+1/0) lies 2.16 eV above the valence-band top and 1.09 eV below the conduction-band bottom. (0/−1) lies 3.25 eV above the valence-band top and 0.00 eV below the conduction-band bottom.", "Counting from the valence-band top, the study from r²SCAN+rVV10's energies, in the same gap, has (+4/+2) at 0.31 eV; (+2/+1) at 1.88 eV; (+1/0) at 2.07 eV; (0/−1) at 3.12 eV.", "At a charge of −1, with one unpaired electron and 37% of the atoms' spin on one Zn, it has 1 Zn at 2.34 Å and 3 Mg at 2.54 to 2.70 Å, where Se had 1 Zn at 2.47 Å and 3 Mg at 2.56 Å, and lies 0.6 Å off the site, and one Zn atom has moved 0.9 Å off its site. At a charge of 0, it has 1 Zn at 2.36 Å and 3 Mg at 2.68 to 2.82 Å, where Se had 1 Zn at 2.47 Å and 3 Mg at 2.56 Å, and lies 0.6 Å off the site, and one Zn atom has moved 1.1 Å off its site. At a charge of +1, with one unpaired electron and 57% of the atoms' spin on two Zn, it has 1 Zn at 2.45 Å and 3 Mg at 2.86 to 3.15 Å, where Se had 1 Zn at 2.47 Å and 3 Mg at 2.56 Å, and lies 0.5 Å off the site. At a charge of +2, it has 3 Se at 2.71 to 2.74 Å and 6 Mg at 2.77 to 3.29 Å, where Se had 1 Zn at 2.47 Å and 3 Mg at 2.56 Å (of which 1 Zn is now 5.36 Å away), and lies 2.2 Å off the site. At a charge of +4, it has 3 Se at 2.38 Å, where Se had 1 Zn at 2.47 Å and 3 Mg at 2.56 Å (of which 3 Mg are now 3.58 to 3.61 Å away and 1 Zn is now 6.12 Å away), and lies 3.0 Å off the site.", "At a charge of +2 and +4 it has moved so far that it is really an interstitial beside a vacancy. Only the nearest neighbours are listed, so longer bonds may be left out.", "The charge +1 is stable by only 0.07 eV, which is within this method's error, so it may not be stable at all. The level (0/−1) lies so near the conduction-band bottom that the charge −1 may not be stable. HSE06 often makes so wide a gap too narrow, by a few tenths of an eV or, in the widest, by over 2 eV, so levels may lie further from one edge or both than is given, and one just inside the true gap may be missed."]}, "run_times": {"this_property": ["Our DFT code, r²SCAN single point, 2 runs (8 atoms): 7 s (54 k-points) and 27 s (256 k-points) on 4 vCPUs.", "Our DFT code, r²SCAN single point with band energies, 3 runs (8 atoms): from 4 s (54 k-points, bands at 2 k-points) to 9 s (54 k-points, bands at 19 k-points) on 4 vCPUs, summing to 21 s.", "Our DFT code, HSE06 single point (8 atoms, 54 k-points): 9 s on 16 vCPUs (AMD EPYC).", "Our DFT code, r²SCAN DFPT Γ-point phonons, permittivity and Born charges with their ground state (8 atoms, 5×5×5 k-mesh, further k-points of its own for the field's response): 71 s on 4 vCPUs (Intel Xeon 6975P-C).", "pydefect, finite-size charge corrections, 42 runs: 2 to 3 s each on 4 vCPUs (AMD EPYC), summing to 94 s.", "Its runs, timed or not, include those on the perfect crystal, and the semilocal search for the defect's structures."]}}